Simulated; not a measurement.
{"subject": "A step of wet etching: the Ge–Ge bond of Ge(GeH₃)(OH)₂–GeH₃, attacked in water by water, helped by NH₃, with 3 further water molecules", "context": "The cluster is a free molecule that stands for one site of germanium, with no lattice to hold it. The etchant is met in ammonia and the SC-1 clean. Clusters and etchants are crossed systematically, so this needn't be a workable etch, and one step's rate isn't a film's etch rate.", "cluster_smiles": "[OH][Ge:1]([OH])([GeH3])[GeH3:2]", "etchant_smiles": "[OH2:3].N", "numbered_atoms": "1 is the centre, 2 leaves it, and 3 or an atom like it attacks. Protons on N, O, S and halogens are free to move, so the names are of the starting forms.", "total_charge": 0, "method": {"search": "A learned potential (OrbMol-v2), with a correction for the solvent that we fitted to DFT, searched at random for the complexes, intermediates and saddles, with protons passing directly or by way of the other molecules. It kept only paths on which the named etchant breaks the named bond, though a water may bind the centre too, and which leave the cluster's other bonds whole. So an attack by another of the molecules, on another bond or on a capping group may be faster. Most of that search ran on a quicker network that we taught to copy the potential, which then refined the lowest. All structures are closed shells, so no path by way of radicals, or of the solid's own electrons and holes, was searched.", "structures_and_vibrations": "B3LYP-D4 in PySCF, in a C-PCM continuum of water with SMD's radii (but at least 2 Å for metals), then converged the lowest candidates, followed each saddle downhill to both its ends by relaxations in short steps, and gave the vibrations, by differences of its forces. Its basis is def2-SVP on H to F, and def2-TZVP on heavier atoms without the main groups' f functions, with diffuse functions on N, chalcogens and halogens. Every structure, vibration and energy here is from DFT or beyond. ", "energies": "Final energies are single points by PySCF, in the def2-TZVPD basis with density fitting, in SMD's continuum of water at 25 °C, with SMD18's radii for Br and I and at least 2 Å for each metal. Elements past Kr have def2's scalar-relativistic core potentials, and there is no other relativity, no spin–orbit coupling and no counterpoise correction. The second continuum is C-PCM, with 1.2 times the van der Waals radii (1.32 Å for H, and at least 2.4 Å for metals) and no surface tensions. The values in a vacuum are on the same structures. There most ions with two or more negative charges don't bind their last electrons, which only the basis holds in. CCSD(T) is a composite estimate of its basis limit in a vacuum, with ωB97M-V's solvation energy added: Hartree–Fock in quadruple zeta, MP2's correlation extrapolated from triple and quadruple zeta (both by PySCF), and Psi4's DLPNO-CCSD(T) less its local MP2 in triple zeta, with its normal cut-offs, but for a tight one on pairs and looser ones on triples. The bases are jun-cc-pV(n+d)Z for H, B to F and Al to Cl, cc-pwCVnZ for the d block, and aug-cc-pwCVnZ less its highest diffuse shell for the heavier p block, with core potentials from Cu on. The d block's outer cores and the heavier p block's d shells are correlated, and other cores are frozen. On 14 small reactions of ours, the local approximation was 0.014 eV (0.6% of their mean size) from canonical CCSD(T) on average, and at most 0.04 eV (3%), and bound every complex a little too weakly.", "charges_and_bond_orders": "Charges, Wiberg's bond orders (both in intrinsic atomic orbitals) and frontier levels are ωB97M-V's in SMD. Atoms are numbered by their lines in that point's own structure, and angles are in degrees.", "free_energies": "A free energy adds to each method's energy the zero-point and thermal terms of a rigid rotor and harmonic oscillator, with Grimme's free-rotor entropy for soft modes, at 1 mol/L. Each state is the lowest arrangement that was found for it, with no symmetry number or entropy of conformers, so values are for one bond. Changes of conformer and of hydrogen bonds, the moves of protons away from an intermediate's centre or within the reactants' and products' complexes, and a metal's uptake of water are all taken to be fast.", "barriers_and_rates": "The barrier is the largest rise in free energy along the path, from the separate reactants, their complex, or any intermediate that is reached before that rise's top. B3LYP-D4, with estimated thermal terms, judges which minima off the path are so reached. But where such a minimum seemed deep enough to raise the barrier, and its way in lay within about 30 kJ/mol of that top, ωB97M-V at 25 °C settles it for all methods. Every method's barrier is along the path that is lowest by ωB97M-V, which needn't be its own lowest. Rates are Eyring's, with no tunnelling or recrossing. The continuum is that of pure water at 25 °C at every temperature, which is a rough stand-in for a hot or concentrated bath, and its own entropy is counted in the energy. Bringing molecules together costs a gas's entropy here, so a barrier from the separate reactants probably grows too fast with temperature, by roughly 15 kJ/mol in 100 K, and these rates give no reliable activation energy."}, "known_errors": "These calculations missed their check against measurements, in every method. On 31 measured rates of molecules in water, ωB97M-V's barriers are 13 kJ/mol (17%) off on average, which is over a hundredfold in rate. It orders 49 of 53 clearly different pairs of molecules' rates rightly, but its differences are about as far off as the measured ones are large. Against 19 etch rates of Si, Ge and their compounds, each taken as one site's barrier, it's 27 kJ/mol (30%) off, and orders only 16 of 21 clear pairs rightly, so it doesn't predict selectivities. Its 22 activation energies are 30 kJ/mol (51%) too low on average. No molecule tested an oxidation, fluoride's attack on Si, or any bond of Si or Ge but Si–O, and nothing tested HfO₂, ZrO₂, a low-k film or any III–V compound but AlN. For bonds of Ge, ωB97M-V rightly makes SiGe slower than Si in TMAH, but with a barrier 40 kJ/mol (46%) too high. That of Ge in H₂O₂ is 57 (83%) too high, which wrongly makes it slower than Si there, though it really etches far faster. Water's own path also runs in such a bath, so a barrier above water's doesn't mean that this etchant slows the step. In our own tests, three new searches in place of the one, with an earlier and less thorough way of following them up, moved 102 barriers by 4 kJ/mol (6%) on average, 13 of them by over 10, and by at most 26. Converging and vibrating the structures again in a triple-zeta basis on every atom moved 21 smaller cases' barriers by 1.2 kJ/mol (1.4%) on average, and by at most 4. The forces leave out the grid's response. Adding it, on a finer grid, moved 34 structures' free energies by 0.3 kJ/mol on average (0.4% of a typical barrier), and by at most 3.", "separate_reactants": {"about": "The zero of every level is the cluster alone at 1 mol/L, and the etchant together with its waters at 1 mol/L, each in the continuum.", "cluster": {"centre": "Ge2", "centre's_charge": 0.92, "centre's_neighbours": [{"atoms": "Ge2–Ge5", "group": "GeH₃, which leaves", "length_ang": 2.448, "bond_order": 0.93, "charge": 0.25}, {"atoms": "Ge2–O1", "group": "OH", "length_ang": 1.833, "bond_order": 0.74, "charge": -0.89, "hydrogen_bonds_accepted": 0, "angle_from_the_leaving_atom": 109}, {"atoms": "Ge2–O3", "group": "OH", "length_ang": 1.833, "bond_order": 0.74, "charge": -0.89, "hydrogen_bonds_accepted": 0, "angle_from_the_leaving_atom": 109}, {"atoms": "Ge2–Ge4", "group": "GeH₃", "length_ang": 2.439, "bond_order": 0.95, "charge": 0.28, "angle_from_the_leaving_atom": 123}], "highest_filled_eV": -9.224, "lowest_empty_eV": 0.907}, "etchant_with_its_waters": {"molecules": "NH₃ + 4 H₂O", "highest_filled_eV": -10.638}}, "mechanism": "associative: the centre takes a new group, and the bond breaks afterwards", "lowest_path_found": [{"point": "the reactants' complex", "molecules": "Ge₃H₈O₂ + NH₃ + 4 H₂O", "free_energy_at_25_C_kJ_per_mol": {"ωB97M-V": 18.5, "PBE0-D3(BJ)": 12.7, "r²SCAN-D4": 10.9, "LC-ωPBE-D3(BJ)": 16.5, "ωB97M-V in C-PCM": 23.5}, "energy_without_thermal_terms_by_ωB97M-V_kJ_per_mol": -46.3, "centre": "Ge2", "centre's_charge": 0.91, "centre's_neighbours": [{"atoms": "Ge2–Ge5", "group": "GeH₃, which leaves", "length_ang": 2.442, "bond_order": 0.94, "charge": 0.27}, {"atoms": "Ge2–O1", "group": "OH", "length_ang": 1.835, "bond_order": 0.71, "charge": -0.83, "hydrogen_bonds_accepted": 2, "angle_from_the_leaving_atom": 108}, {"atoms": "Ge2–O3", "group": "OH", "length_ang": 1.824, "bond_order": 0.76, "charge": -0.85, "hydrogen_bonds_accepted": 1, "angle_from_the_leaving_atom": 105}, {"atoms": "Ge2–Ge4", "group": "GeH₃", "length_ang": 2.448, "bond_order": 0.93, "charge": 0.26, "angle_from_the_leaving_atom": 122}]}, {"point": "saddle 1", "what": "Between the two ends of its descents, Ge2–O10 forms and H29 moves from O10 to N7.", "unstable_mode_per_cm": "911i", "that_mode_mostly_changes": ["O10–H29", "N7–H29"], "free_energy_at_25_C_kJ_per_mol": {"ωB97M-V": 54.9, "PBE0-D3(BJ)": 49.5, "r²SCAN-D4": 40.9, "LC-ωPBE-D3(BJ)": 54.2, "ωB97M-V in C-PCM": 49.5}, "energy_without_thermal_terms_by_ωB97M-V_kJ_per_mol": -7.8, "note": "By ωB97M-V, with the thermal terms, it lies under a neighbouring minimum, and so is no barrier from that side.", "centre": "Ge2", "centre's_charge": 0.92, "centre's_neighbours": [{"atoms": "Ge2–Ge5", "group": "GeH₃, which leaves", "length_ang": 2.443, "bond_order": 0.93, "charge": 0.24}, {"atoms": "Ge2–O1", "group": "OH", "length_ang": 1.95, "bond_order": 0.55, "charge": -0.88, "hydrogen_bonds_accepted": 1, "angle_from_the_leaving_atom": 93}, {"atoms": "Ge2–O3", "group": "OH", "length_ang": 1.855, "bond_order": 0.68, "charge": -0.85, "hydrogen_bonds_accepted": 1, "angle_from_the_leaving_atom": 118}, {"atoms": "Ge2–Ge4", "group": "GeH₃", "length_ang": 2.445, "bond_order": 0.93, "charge": 0.25, "angle_from_the_leaving_atom": 125}, {"atoms": "Ge2–O10", "group": "OH", "length_ang": 2.184, "bond_order": 0.33, "charge": -0.83, "hydrogen_bonds_accepted": 1, "angle_from_the_leaving_atom": 86}], "other_changing_bonds": [{"atoms": "N7–H29", "length_ang": 1.277, "bond_order": 0.45}, {"atoms": "O10–H29", "length_ang": 1.228, "bond_order": 0.41}]}, {"point": "intermediate 1", "what": "an adduct", "molecules": "Ge₃H₉O₃⁻ + NH₄⁺ + 3 H₂O", "free_energy_at_25_C_kJ_per_mol": {"ωB97M-V": 55.9, "PBE0-D3(BJ)": 52.3, "r²SCAN-D4": 44.6, "LC-ωPBE-D3(BJ)": 56.6, "ωB97M-V in C-PCM": 50.2}, "energy_without_thermal_terms_by_ωB97M-V_kJ_per_mol": -17.7, "centre": "Ge2", "centre's_charge": 0.94, "centre's_neighbours": [{"atoms": "Ge2–Ge5", "group": "GeH₃, which leaves", "length_ang": 2.448, "bond_order": 0.92, "charge": 0.22}, {"atoms": "Ge2–O1", "group": "OH", "length_ang": 1.998, "bond_order": 0.49, "charge": -0.9, "hydrogen_bonds_accepted": 1, "angle_from_the_leaving_atom": 88}, {"atoms": "Ge2–O3", "group": "OH", "length_ang": 1.867, "bond_order": 0.66, "charge": -0.85, "hydrogen_bonds_accepted": 1, "angle_from_the_leaving_atom": 120}, {"atoms": "Ge2–Ge4", "group": "GeH₃", "length_ang": 2.449, "bond_order": 0.92, "charge": 0.23, "angle_from_the_leaving_atom": 125}, {"atoms": "Ge2–O6", "group": "OH", "length_ang": 2.026, "bond_order": 0.47, "charge": -0.91, "hydrogen_bonds_accepted": 1, "angle_from_the_leaving_atom": 90}]}, {"point": "saddle 2", "what": "Between the two ends of its descents, Ge2–Ge5 breaks.", "unstable_mode_per_cm": "55i", "that_mode_mostly_changes": ["Ge2–Ge5"], "free_energy_at_25_C_kJ_per_mol": {"ωB97M-V": 93.0, "PBE0-D3(BJ)": 90.2, "r²SCAN-D4": 85.0, "LC-ωPBE-D3(BJ)": 104.9, "ωB97M-V in C-PCM": 87.2}, "energy_without_thermal_terms_by_ωB97M-V_kJ_per_mol": 29.1, "centre": "Ge2", "centre's_charge": 1.26, "centre's_neighbours": [{"atoms": "Ge2–Ge5", "group": "GeH₃, which leaves", "length_ang": 3.294, "bond_order": 0.21, "charge": -0.35}, {"atoms": "Ge2–O1", "group": "OH", "length_ang": 1.846, "bond_order": 0.65, "charge": -0.81, "hydrogen_bonds_accepted": 2, "angle_from_the_leaving_atom": 80}, {"atoms": "Ge2–O3", "group": "OH", "length_ang": 1.813, "bond_order": 0.74, "charge": -0.87, "hydrogen_bonds_accepted": 0, "angle_from_the_leaving_atom": 81}, {"atoms": "Ge2–Ge4", "group": "GeH₃", "length_ang": 2.431, "bond_order": 0.91, "charge": 0.28, "angle_from_the_leaving_atom": 81}, {"atoms": "Ge2–O8", "group": "OH", "length_ang": 1.829, "bond_order": 0.7, "charge": -0.87, "hydrogen_bonds_accepted": 1, "angle_from_the_leaving_atom": 175}], "other_imaginary_modes_counted_as_real_per_cm": ["10i"]}, {"point": "intermediate 2", "what": "an intermediate with the bond broken and a new group on the centre", "molecules": "Ge₂H₆O₃ + GeH₃⁻ + NH₄⁺ + 3 H₂O", "free_energy_at_25_C_kJ_per_mol": {"ωB97M-V": 81.6, "PBE0-D3(BJ)": 78.3, "r²SCAN-D4": 73.3, "LC-ωPBE-D3(BJ)": 95.0, "ωB97M-V in C-PCM": 81.9}, "energy_without_thermal_terms_by_ωB97M-V_kJ_per_mol": 13.6, "centre": "Ge2", "centre's_charge": 1.34, "centre's_neighbours": [{"atoms": "Ge2–Ge5", "group": "GeH₃, which leaves", "length_ang": 4.246, "bond_order": 0, "charge": -0.39}, {"atoms": "Ge2–O1", "group": "OH", "length_ang": 1.81, "bond_order": 0.74, "charge": -0.87, "hydrogen_bonds_accepted": 1, "angle_from_the_leaving_atom": 97}, {"atoms": "Ge2–O3", "group": "OH", "length_ang": 1.805, "bond_order": 0.76, "charge": -0.88, "hydrogen_bonds_accepted": 0, "angle_from_the_leaving_atom": 144}, {"atoms": "Ge2–Ge4", "group": "GeH₃", "length_ang": 2.435, "bond_order": 0.92, "charge": 0.27, "angle_from_the_leaving_atom": 76}, {"atoms": "Ge2–O6", "group": "OH", "length_ang": 1.807, "bond_order": 0.74, "charge": -0.84, "hydrogen_bonds_accepted": 1, "angle_from_the_leaving_atom": 49}]}, {"point": "saddle 3", "what": "Between the two ends of its descents, H19 moves from O6 to Ge5.", "unstable_mode_per_cm": "1406i", "that_mode_mostly_changes": ["O6–H19", "Ge5–H19"], "free_energy_at_25_C_kJ_per_mol": {"ωB97M-V": 105.8, "PBE0-D3(BJ)": 96.8, "r²SCAN-D4": 81.2, "LC-ωPBE-D3(BJ)": 109.4, "ωB97M-V in C-PCM": 98.3}, "energy_without_thermal_terms_by_ωB97M-V_kJ_per_mol": 49.5, "centre": "Ge2", "centre's_charge": 1.31, "centre's_neighbours": [{"atoms": "Ge2–Ge5", "group": "GeH₄, which leaves", "length_ang": 4.152, "bond_order": 0, "charge": -0.09}, {"atoms": "Ge2–O1", "group": "OH", "length_ang": 1.833, "bond_order": 0.69, "charge": -0.86, "hydrogen_bonds_accepted": 1, "angle_from_the_leaving_atom": 121}, {"atoms": "Ge2–O3", "group": "OH", "length_ang": 1.809, "bond_order": 0.76, "charge": -0.91, "hydrogen_bonds_accepted": 0, "angle_from_the_leaving_atom": 128}, {"atoms": "Ge2–Ge4", "group": "GeH₃", "length_ang": 2.435, "bond_order": 0.92, "charge": 0.26, "angle_from_the_leaving_atom": 74}, {"atoms": "Ge2–O6", "group": "O", "length_ang": 1.772, "bond_order": 0.84, "charge": -0.9, "hydrogen_bonds_accepted": 3, "angle_from_the_leaving_atom": 43}], "other_changing_bonds": [{"atoms": "Ge5–H19", "length_ang": 1.812, "bond_order": 0.59}, {"atoms": "O6–H19", "length_ang": 1.285, "bond_order": 0.35}]}, {"point": "the products' complex", "molecules": "Ge₂H₆O₃ + GeH₄ + NH₃ + 3 H₂O", "free_energy_at_25_C_kJ_per_mol": {"ωB97M-V": 9.5, "PBE0-D3(BJ)": 16.8, "r²SCAN-D4": 5.7, "LC-ωPBE-D3(BJ)": 9.9, "ωB97M-V in C-PCM": 10.4}, "energy_without_thermal_terms_by_ωB97M-V_kJ_per_mol": -46.4, "centre": "Ge2", "centre's_charge": 1.34, "centre's_neighbours": [{"atoms": "Ge2–Ge5", "group": "GeH₄, which leaves", "length_ang": 4.551, "bond_order": 0, "charge": 0.38}, {"atoms": "Ge2–O1", "group": "OH", "length_ang": 1.786, "bond_order": 0.81, "charge": -0.9, "hydrogen_bonds_accepted": 0}, {"atoms": "Ge2–O3", "group": "OH", "length_ang": 1.829, "bond_order": 0.68, "charge": -0.85, "hydrogen_bonds_accepted": 1}, {"atoms": "Ge2–Ge4", "group": "GeH₃", "length_ang": 2.435, "bond_order": 0.92, "charge": 0.27}, {"atoms": "Ge2–O10", "group": "OH", "length_ang": 1.795, "bond_order": 0.76, "charge": -0.87, "hydrogen_bonds_accepted": 1}]}], "barrier": {"at_25_C_kJ_per_mol": {"ωB97M-V": 105.8, "PBE0-D3(BJ)": 96.8, "r²SCAN-D4": 85.0, "LC-ωPBE-D3(BJ)": 109.4, "ωB97M-V in C-PCM": 98.3}, "range_over_the_methods_kJ_per_mol": 24.4, "that_range_as_percent_of_ωB97M-V's_barrier": 23, "by_ωB97M-V_it_runs": "from the separate reactants to saddle 3", "its_parts_by_ωB97M-V_kJ_per_mol": {"energy_in_a_vacuum": 65.0, "the_continuum": -15.5, "zero_point_energy": -1.9, "thermal_enthalpy": -3.5, "minus_T_times_entropy": 61.6}, "the_same_rise_by_the_structures'_B3LYP-D4_kJ_per_mol": 102.1}, "rates": [{"celsius": 25, "barrier_by_ωB97M-V_kJ_per_mol": 105.8, "log10_of_the_rate_per_second_with_1_mol_per_L_of_etchant": {"ωB97M-V": -5.7, "PBE0-D3(BJ)": -4.2, "r²SCAN-D4": -2.1, "LC-ωPBE-D3(BJ)": -6.4, "ωB97M-V in C-PCM": -4.4}, "log10_of_the_dilute_rate_constant_from_the_separate_reactants_by_ωB97M-V_L_per_mol_s": -5.7}, {"celsius": 80, "barrier_by_ωB97M-V_kJ_per_mol": 117.4, "log10_of_the_rate_per_second_with_1_mol_per_L_of_etchant": {"ωB97M-V": -4.5, "PBE0-D3(BJ)": -3.2, "r²SCAN-D4": -1.3, "LC-ωPBE-D3(BJ)": -5.0, "ωB97M-V in C-PCM": -3.4}}], "net_reaction": {"about": "That bond's reaction with the neutral reagent, between separate molecules in the continuum with no explicit water, each at 1 mol/L but for water, which is pure. Against eight measured equilibria, ωB97M-V's net reactions are 28 kJ/mol (109%) too favourable for the four in which HF replaces a borate's OH, and 6 (47%) off on average for the rest.", "smiles": "O + [OH][Ge]([OH])([GeH3])[GeH3] >> [GeH4] + [OH][Ge]([OH])([OH])[GeH3]", "free_energy_at_25_C_kJ_per_mol": {"ωB97M-V": -26.6, "PBE0-D3(BJ)": -15.2, "r²SCAN-D4": -27.3, "LC-ωPBE-D3(BJ)": -22.6, "CCSD(T)": -22.3, "ωB97M-V in C-PCM": -28.3}, "energy_without_thermal_terms_by_ωB97M-V_kJ_per_mol": -6.7}, "other_saddles_or_held_points": {"about": "These are the structures' own B3LYP-D4 energies, with no thermal terms, above the reactants' complex. None is on the paths above.", "list": [{"between": ["the reactants' complex", "an adduct"], "is_a_saddle": false, "energy_kJ_per_mol": 36.6, "changing_bonds_ang": ["Ge–N 3.51"]}]}, "starts_in_the_search": 9220, "series": ["Ge–GeH₃, with OH or GeH₃ on the centre, in which what changes is the number of GeH₃ groups on the centre", "Ge(GeH₃)–GeH₃, with H or OH on the centre, in which what changes is the number of OH groups on the centre", "Ge(GeH₃)–GeH₃, with OH or F on the centre, in which what changes is the number of F groups on the centre", "M(OH)₂ with two M′H₃ groups, one of which leaves, in which what changes is the elements M and M′", "Ge(GeH₃)(OH)₂–GeH₃ with each etchant"], "structures_ang": {"the separate cluster": ["O -1.349 -1.132 1.211", "Ge -0.415 0.057 0.174", "O -1.645 1.314 -0.341", "Ge 1.050 1.229 1.732", "Ge 0.430 -1.097 -1.813", "H -1.805 -1.797 0.670", "H -2.152 1.022 -1.116", "H 0.211 1.858 2.860", "H 2.054 0.228 2.332", "H 1.812 2.332 0.977", "H 1.154 -0.086 -2.721", "H 1.410 -2.206 -1.389", "H -0.755 -1.722 -2.577"], "the reactants' complex": ["O -0.407 0.628 -0.395", "Ge 0.198 -0.342 1.040", "O 1.775 -1.016 0.420", "Ge -1.389 -2.166 1.427", "Ge 0.828 1.226 2.803", "O 3.182 1.037 -0.869", "N -3.094 0.630 -0.594", "O 1.030 2.896 -0.716", "O 1.078 -2.762 -1.619", "O 0.345 -0.389 -2.800", "H -1.426 0.644 -0.458", "H 1.603 -1.714 -0.259", "H -2.733 -1.592 1.912", "H -1.609 -2.935 0.109", "H -0.828 -3.124 2.493", "H 2.070 2.025 2.366", "H 1.138 0.465 4.106", "H -0.346 2.193 3.046", "H 2.509 1.751 -0.839", "H 2.733 0.282 -0.425", "H -3.435 -0.280 -0.912", "H -3.447 1.325 -1.256", "H -3.552 0.817 0.302", "H 1.061 3.333 0.149", "H 0.424 2.121 -0.584", "H 0.254 -3.172 -1.314", "H 0.786 -1.972 -2.140", "H 0.089 0.026 -1.935", "H 1.162 0.065 -3.059"], "saddle 1": ["O -2.401 -0.530 0.236", "Ge -0.801 0.328 0.946", "O 0.113 -1.283 1.039", "Ge -1.760 1.091 3.062", "Ge -0.481 1.712 -1.042", "O 1.953 -1.703 -0.982", "N 3.095 0.773 0.195", "O -2.103 -1.888 -2.028", "O 0.294 -1.307 -3.196", "O 1.087 1.183 1.635", "H -2.880 -1.029 0.916", "H -0.523 -1.992 0.856", "H -0.797 0.792 4.232", "H -1.998 2.614 3.014", "H -3.111 0.397 3.344", "H -1.534 1.386 -2.120", "H 0.921 1.522 -1.650", "H -0.633 3.197 -0.648", "H 1.306 -1.572 -0.249", "H 1.422 -1.550 -1.797", "H 3.274 1.558 -0.435", "H 3.949 0.598 0.732", "H 2.884 -0.063 -0.372", "H -2.130 -2.831 -1.805", "H -2.222 -1.409 -1.156", "H -0.588 -1.492 -2.781", "H 0.269 -0.365 -3.421", "H 1.310 0.873 2.527", "H 2.087 0.992 0.947"], "intermediate 1": ["O 1.576 -1.703 0.058", "Ge -0.367 -1.279 -0.137", "O -0.302 -0.579 1.593", "Ge -1.018 -3.636 -0.281", "Ge 0.210 0.142 -2.044", "O -2.285 -0.639 -0.257", "N 1.355 1.660 1.546", "O -2.539 1.918 0.315", "O 3.431 0.159 0.325", "O -0.255 3.320 -0.111", "H 1.724 -2.390 0.726", "H -1.192 -0.266 1.821", "H -0.030 -4.545 0.486", "H -2.434 -3.871 0.294", "H -1.032 -4.103 -1.754", "H -0.967 1.023 -2.512", "H 1.404 1.068 -1.732", "H 0.627 -0.750 -3.236", "H -2.872 -1.166 0.307", "H 1.586 2.100 2.441", "H 0.866 2.343 0.926", "H 2.219 1.297 1.089", "H 0.716 0.840 1.691", "H -2.465 0.937 0.087", "H -3.285 2.247 -0.209", "H 3.679 0.439 -0.569", "H 2.747 -0.570 0.189", "H -1.101 2.808 -0.014", "H 0.004 3.199 -1.036"], "saddle 2": ["O 0.206 0.288 1.050", "Ge -0.035 -0.992 -0.259", "O -1.091 -2.324 0.370", "Ge 1.762 -1.267 -1.872", "Ge 2.134 -2.533 1.682", "O -3.599 0.482 0.219", "N -0.296 2.186 -2.318", "O -1.322 -0.116 -1.219", "O -2.018 1.267 2.306", "O 1.305 2.585 -0.033", "H 0.842 -0.062 1.699", "H -0.547 -2.892 0.944", "H 3.009 -0.600 -1.273", "H 1.999 -2.770 -2.075", "H 1.378 -0.594 -3.206", "H 1.799 -3.785 2.613", "H 3.428 -3.168 1.007", "H 2.919 -1.706 2.799", "H -3.128 0.749 1.048", "H -4.090 -0.320 0.454", "H 0.242 1.992 -3.169", "H -0.987 2.916 -2.513", "H 0.346 2.492 -1.550", "H -0.773 1.304 -1.983", "H -2.153 0.061 -0.710", "H -1.188 0.899 1.910", "H -2.143 0.774 3.131", "H 0.929 1.794 0.424", "H 1.069 3.338 0.529"], "intermediate 2": ["O 0.796 -1.749 0.326", "Ge -0.996 -1.755 0.073", "O -1.699 -2.820 1.349", "Ge -1.456 -2.259 -2.264", "Ge -1.294 2.052 -1.783", "O -1.651 -0.186 0.684", "N 1.987 0.455 -0.943", "O -0.138 1.055 2.547", "O 1.302 2.597 0.762", "O 1.440 -1.149 2.912", "H 1.051 -1.586 1.273", "H -1.459 -3.752 1.222", "H -0.441 -1.474 -3.106", "H -2.892 -1.816 -2.569", "H -1.290 -3.773 -2.470", "H -0.541 3.367 -1.239", "H -2.111 2.841 -2.909", "H -0.090 1.640 -2.762", "H -1.667 0.492 -0.053", "H -0.767 0.610 1.917", "H 1.833 1.261 -0.290", "H 1.487 0.653 -1.819", "H 2.986 0.336 -1.138", "H 0.774 2.125 1.450", "H -0.686 1.448 3.243", "H 1.593 -0.415 -0.509", "H 0.636 2.990 0.169", "H 2.367 -0.885 3.009", "H 0.927 -0.304 2.919"], "saddle 3": ["O 1.841 1.177 -1.159", "Ge 1.328 0.328 0.383", "O 1.879 -1.386 0.202", "Ge 2.333 1.283 2.384", "Ge -1.805 1.772 2.693", "O -0.440 0.382 0.285", "N -1.515 -2.071 -0.218", "O 0.596 -2.453 -2.060", "O 0.523 -0.039 -3.272", "O -1.732 0.980 -2.005", "H 2.805 1.280 -1.211", "H 1.489 -1.816 -0.594", "H 1.884 0.457 3.599", "H 1.850 2.735 2.517", "H 3.864 1.240 2.245", "H -1.574 3.318 2.870", "H -3.376 1.710 2.793", "H -1.415 1.266 4.131", "H -1.000 0.963 1.286", "H 0.940 -3.159 -2.627", "H -1.155 -1.111 0.063", "H -0.872 -2.430 -0.953", "H -2.469 -2.003 -0.586", "H -0.366 0.278 -2.990", "H 0.578 -1.626 -2.614", "H -1.509 -2.704 0.589", "H 1.114 0.410 -2.623", "H -2.526 0.425 -1.987", "H -1.271 0.797 -1.140"]}, "run_times": ["search by a learned potential (OrbMol-v2) plus a model of solvation (29 atoms): 829 s on 32 vCPUs (AMD EPYC).", "convergence of saddles, with the descents to their ends, by B3LYP-D4 in C-PCM water, in PySCF, 6 runs (29 atoms): 121 to 1,392 s each on 16 vCPUs (AMD EPYC, Intel Xeon).", "relaxation of the lowest candidates by B3LYP-D4 in C-PCM water, in PySCF, 4 runs (29 atoms): 466 to 892 s each on 16 vCPUs (AMD EPYC, Intel Xeon).", "vibrations by B3LYP-D4 in C-PCM water, in PySCF, 7 runs (29 atoms): 670 to 1,183 s each on 32 vCPUs (AMD EPYC, Intel Xeon).", "search by a learned potential (OrbMol-v2) plus a model of solvation, 3 runs (11 to 16 atoms): 85 to 433 s each on 16 vCPUs (AMD EPYC, Intel Xeon).", "relaxation of the lowest candidates by B3LYP-D4 in C-PCM water, in PySCF, 5 runs (3 to 16 atoms): 17 to 264 s each on 4 vCPUs (AMD EPYC).", "vibrations by B3LYP-D4 in C-PCM water, in PySCF (13 atoms): 180 s on 16 vCPUs (Intel Xeon).", "vibrations by B3LYP-D4 in C-PCM water, in PySCF, 4 runs (3 to 16 atoms): 7 to 267 s each on 4 vCPUs (AMD EPYC).", "search by a learned potential (OrbMol-v2) plus a model of solvation, 2 runs (3 to 5 atoms): 10 to 15 s each on 4 vCPUs (AMD EPYC).", "def2-TZVPD single points in PySCF, in four functionals in SMD water, and in ωB97M-V also in C-PCM and a vacuum, 7 runs (29 atoms): 689 to 873 s each on 8 vCPUs (AMD EPYC, Intel Xeon).", "def2-TZVPD single points in PySCF, in four functionals in SMD water, and in ωB97M-V also in C-PCM and a vacuum, 5 runs (3 to 16 atoms): 18 to 161 s each on 4 vCPUs (AMD EPYC)."]}